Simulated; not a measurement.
{"formula": "Sc2In3UTe6", "space_group": "C2/m", "property": "orbital make-up of the electronic states", "method": {"name": "r²SCAN+rVV10, with Löwdin's projections of the states", "program": "our DFT code", "known_error": "In our tests on 61 crystals, our DFT code and VASP agreed within 0.05 eV on a centre and 1 point on a share nine times in ten, but another choice of orbitals often changes a share by 10 to 60% of itself, and typically moves a centre by 0.1 eV, or by 0.3 for an early metal's d and 0.7 for a metal's p."}, "notes": ["Our DFT code projects the states on free atoms' orbitals, made orthogonal by Löwdin's method, and our own script averages over energy, so counts and shares are approximate.", "A shell's centre is the mean energy of the middle 80% of its filled states, over all its element's atoms, and its marks are the means around their 10% and 90% points. Its count includes its share of the bonds, so a formally empty shell has one too.", "In reality the 5f states of U are much changed by spin–orbit coupling and by correlation, which are left out, so their figures are only a rough guide.", "Densities of states are of both spins, and are converged to about 5%, except beside narrow peaks and in dips. Those at the Fermi level are averaged over about 0.1 eV, so beside a steep edge they take in its tail.", "The rest of the states lies in shells that aren't named, such as most elements' outer s, or in no orbital, as between the atoms. Most metals' empty p shells aren't projected on, so their neighbours' counts and shares take in part of that weight.", "The d shells of Sc and U are wide enough to take in part of the neighbours' states, so their weight in the filled states and at the Fermi level can be too high.", "These states are calculated without spin–orbit coupling, which would split In 5p and Te 5p.", "The remaining notes are on the crystal's structure and ground state.", "A partly filled 5f shell has several states in r²SCAN, and a calculation can end in one that is up to 0.1 eV per atom above the lowest, with another gap and another ranking of the magnetic orders. In our tests, r²SCAN's volumes for metals with moments on uranium ran from 4% too small to 7% too large.", "DFT can miss strong correlation in the 5f bands of uranium, so the real states at the Fermi level may be quite different.", "r²SCAN+rVV10 can give a metal moments that are too large, or that the real one lacks, and can choose the wrong order."], "caution": "The crystal's structure or ground state is in some doubt; see the notes after the results.", "structure": {"cell": {"a": 7.446, "b": 12.851, "c": 8.345, "beta": 107.23}, "sites": [["Sc", "4g", 0, 0.1676, 0], ["In", "2c", 0, 0, 0.5], ["In", "4h", 0, 0.34, 0.5], ["U", "2b", 0, 0.5, 0], ["Te", "4i", 0.2184, 0, 0.2115], ["Te", "8j", 0.2485, 0.3245, 0.2186]], "relaxed_in": "r²SCAN+rVV10", "starting_structure": "a calculated one from the Alexandria database"}, "values": {"filled_shells": {"Sc 3d": {"electrons_per_atom": 1.7, "centre_eV": -3.04, "lower_mark_eV": null, "upper_mark_eV": -1.3}, "In 5s": {"electrons_per_atom": 1.9, "centre_eV": -4.33, "lower_mark_eV": -6.5, "upper_mark_eV": -1.5}, "In 5p": {"electrons_per_atom": 1.1, "centre_eV": null, "lower_mark_eV": null, "upper_mark_eV": -2.7}, "U 6d": {"electrons_per_atom": 2.2, "centre_eV": null, "lower_mark_eV": null, "upper_mark_eV": -1.9}, "U 5f": {"electrons_per_atom": 3.2, "centre_eV": -0.76, "lower_mark_eV": -2.3, "upper_mark_eV": -0.6}, "Te 5s": {"electrons_per_atom": 1.7, "centre_eV": -11.88, "lower_mark_eV": -12.4, "upper_mark_eV": -10.3}, "Te 5p": {"electrons_per_atom": 4.5, "centre_eV": -3.46, "lower_mark_eV": -5.4, "upper_mark_eV": -2.0}}, "states_at_the_fermi_level_per_eV_per_atom": null, "mean_states_per_eV_per_atom_in_ranges_from_the_fermi_level": {"−1.5 to 0 eV": 0.28, "−0.3 to 0 eV": 0.013, "0 to 0.3 eV": 0.31, "0 to 1.5 eV": 1.18}, "shares_at_the_fermi_level_percent": {"Sc 3d": 54, "U 6d": 21, "Te 5p": 9, "U 5f": 3, "In 5s": 3, "In 5p": 2, "Te 5s": 1, "the rest": 8}, "states_at_the_fermi_level_per_eV_per_atom_of_its_element": null}, "ground_state": {"method": "r²SCAN+rVV10", "program": "our DFT code", "energy_above_hull_meV_per_atom": 50, "magnetic_order": "ferromagnetic", "kind_of_order_is_decided_in_this_method": false}, "notes_on_the_results": {"notes": ["Part of In 5p lies far down, among the s bands, which pull its lower mark down to −12.0 eV, and can pull its centre too, which comes out at −5.34 eV, so neither is given as a value.", "Part of U 6d lies far down, among the s bands, which pull its lower mark down to −11.7 eV, and can pull its centre too, which comes out at −4.43 eV, so neither is given as a value.", "Part of Sc 3d lies far down, among the s bands, which pull its lower mark down to −7.5 eV, so that isn't given as a value.", "Energies are from the Fermi level, and states are counted down to −12 eV, or −17 for Sc 3d, In 5s, In 5p, U 6d, Te 5s and Te 5p. A shell may have gaps between its marks, so its centre is a mean and needn't be a level. Weight in a distant band can pull a mark far out, and the centre too.", "No value is given for the states at the Fermi level, since the states vary too steeply with energy there for an average to describe them.", "Within 1.5 eV of the Fermi level the density of states, per eV and atom and averaged over about 0.1 eV, is highest (1.67) at +1.20 eV. Within 1.5 eV of the Fermi level it is lowest (0.014) at −0.15 eV.", "The remaining notes are on the crystal's structure and ground state.", "The ground state's moments on uranium are the spins alone, without the orbital moments that spin–orbit coupling brings. The real moments on uranium, and their order, may be quite different, and in many such metals they vanish.", "The magnetic order is undecided, since the lowest states are too close to rank with confidence.", "The ground state's bands, in r²SCAN+rVV10, touch or overlap only slightly, and that functional can close a real gap."]}, "run_times": {"this_property": ["Our DFT code, r²SCAN+rVV10 single point with density of states, with its SCF unconverged (24 atoms, 75 k-points, 486-point k-mesh for the density of states, spin-polarised): 33 min on 16 vCPUs (Intel Xeon).", "Our DFT code, r²SCAN+rVV10 single point with density of states (24 atoms, 75 k-points, 486-point k-mesh for the density of states, spin-polarised): 32 min on 32 vCPUs (Intel Xeon).", "Together these used 26 vCPU-hours."]}}